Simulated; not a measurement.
{"formula": "BiRhTe", "space_group": "P2_13", "property": "piezoelectric response", "method": {"name": "r²SCAN, from the Berry phases and stresses of strained cells, the Born charges and the vibrations at Γ, at 0 K", "program": "dft", "known_error": "In our tests of r²SCAN on three crystals like wurtzite, d₃₃ was 2 to 20% from the measured one, and a soft crystal's coefficients, or those whose electrons' and atoms' parts largely cancel, can be much further off."}, "notes": ["The coefficients are the independent ones of one domain, in Voigt's notation, with x along a and y in the plane of a and b. e is for a held strain, and d for a free crystal. Both change sign in the inverted crystal.", "The remaining notes are on the crystal's structure and ground state.", "The ground state's two gaps alone don't show whether spin–orbit coupling has inverted the bands.", "Without spin–orbit coupling, the gap in r²SCAN of a compound of Pb, Bi or Po can be far wider than the real one, as it is in PbTe and Bi₂Te₃."], "caution": "Some of these results are doubtful; see the notes after them.", "structure": {"cell": {"a": 6.567}, "sites": [["Bi", "4a", 0.1188, 0.1188, 0.1188], ["Rh", "4a", 0.7561, 0.7561, 0.7561], ["Te", "4a", 0.3767, 0.3767, 0.3767]], "relaxed_in": "r²SCAN", "starting_structure": "a calculated one from the Materials Project"}, "values": {"largest_longitudinal_e_C_per_m2": 0.31, "largest_longitudinal_d_pC_per_N": 3.1, "largest_shear_d_pC_per_N": 5.3, "size_of_hydrostatic_d_pC_per_N": 0.0, "largest_longitudinal_g_mV_m_per_N": 8.3, "largest_thickness_coupling_k2_percent": 0.2, "largest_shear_thickness_coupling_k2_percent": 0.4, "largest_clamped_film_e31f_C_per_m2": 0.33, "largest_harvesting_figure_GPa": 0.3, "e_C_per_m2": {"e14": -0.27}, "d_pC_per_N": {"d14": -5.3}, "elastic_constants_GPa": {"C11": 204, "C12": 52.6, "C44": 50.4}}, "ground_state": {"method": "r²SCAN", "program": "dft", "energy_above_hull_meV_per_atom": 0, "magnetic_order": "none"}, "notes_on_the_results": {"notes": ["The longitudinal e is largest in size along [111], at −0.31 C/m². Of that, −0.15 comes from the electrons with the atoms held, and −0.16 from the atoms' shifts, to which the vibration at 127 cm⁻¹ (54% Te, 35% Bi and 11% Rh, by kinetic energy) gives −0.36.", "A plate's most nearly longitudinal thickness vibration has a coupling k² of up to 0.2%, with the plate's normal along [111]. Along it, the static permittivity with the cell held is 41.4, and the stiffness against stretching is 170 GPa. A shear thickness vibration's k² is up to 0.4%, with the normal along (x, y, z) = (0.71, 0.00, 0.71). Its motion is along (x, y, z) = (0.00, 1.00, 0.00), with an e of 0.27 C/m² in size and a stiffness at zero field of 50.4 GPa. The static permittivity along that normal is 41.4.", "In a film that its substrate holds in the plane, the transverse coefficient e₃₁,f, which is the charge on its faces for a stretch in the plane, is up to 0.33 C/m² in size, with the film's normal along (x, y, z) = (0.40, 0.40, 0.82). With that normal, e₃₁,f is +0.33 C/m² for a stretch along (x, y, z) = (0.71, −0.71, 0.00), against +0.09 for one across that. Of the +0.33, +0.16 comes from the electrons with the atoms held, and +0.17 from the atoms' shifts, to which the vibration at 127 cm⁻¹ (54% Te, 35% Bi and 11% Rh, by kinetic energy) gives +0.39. The harvesting figure e₃₁,f²/ε is up to 0.30 GPa, with the normal along (x, y, z) = (0.40, 0.40, 0.82), where the film's relative permittivity is 41.4.", "In size, the largest longitudinal d is 3.1 pC/N, along [111]. The largest voltage coefficient g of a plate with electrodes on its faces, which is d over the free crystal's permittivity, both along its normal, is 8.3 mV m/N, along [111]. The largest shear coefficient of any cut is 5.3 pC/N in size, with the field along [001], and the shear in the plane normal to the field. The crystal isn't polar, so an equal pressure on all sides gives no polarisation.", "Spin–orbit coupling may invert the bands, and these values, which leave it out, could then be far off."]}, "run_times": {"this_property": ["r²SCAN DFPT Γ-point phonons, permittivity and Born charges with their ground state (12 atoms, 128 k-points, 432-point k-mesh for the density and further k-points of its own for the field's response): 2.2 min on 16 vCPUs (AMD EPYC).", "r²SCAN single point with Berry-phase polarisation, 3 runs (12 atoms, 7×7×7 k-mesh): 18 to 84 s each on 4 vCPUs (Intel Xeon 6975P-C), summing to 2.7 min.", "Together these used 46 vCPU-minutes."]}}